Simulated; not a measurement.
{"formula": "K2Pb(OH)6", "space_group": "R-3", "property": "doping limits", "method": {"name": "r²SCAN supercells of the charged native defects, at one k-point, corrected for their size, and set against HSE06's band edges", "program": "VASP 6.6.1, with our DFT code for the band edges and the permittivity, and pydefect 0.10.1 for the correction", "known_error": "Where two crystals' limits differed by 0.75 eV or more, the one with the lower value had reached the higher measured carrier density in 26 of 26 p-type pairs, mostly against three oxides, and 36 of 47 n-type ones, and in wide gaps the limits can be too hopeful by 0.7 eV or more."}, "notes": ["The limits are from vacancies of K, Pb, O and H; the vacancy of a whole OH ion; interstitial K, Pb, O and H; the antisites O on K, O on H, O on Pb, K on O, H on O, Pb on O, Pb on K, K on Pb and H on Pb. Net charges are in brackets, with any spin. With its electrons paired, each is taken at its usual charges, or, if it has none, at growing charges of both signs, up to one that is too great for it, and beyond 4 only as far as its ions' full charges lead. Unpaired electrons are tried where one of those states has a level for them. A listed state needn't be the defect's stable one anywhere in the gap, and at a high charge may include carriers that the host traps beside it. No molecular ion was calculated as an interstitial. The supercell has 105 atoms, and its images lie 11.0 Å apart. There, at one mean-value k-point, away from Γ, VASP relaxed 76 defect structures with PBEsol, and then, with r²SCAN, each defect's best at each charge that it held. A relaxation stops, often at its first step in the second functional, once it is predicted to gain under 4 meV more in the first or 8 meV in the second, and that gain is counted. One that runs out of steps may have up to 50 meV left. The size correction (after Kumagai and Oba) uses a static permittivity of 7.0 to 7.9 by axis.", "A limit is the Fermi level at which the first of these native defects costs nothing, and says nothing of whether a dopant dissolves or is shallow.", "The remaining notes are on the crystal's structure and ground state.", "The gap in r²SCAN is typically 20 to 30% too narrow, by our tests."], "values": {"host_band_gap_eV": 3.79, "p_type_limit_above_valence_band_eV": null, "n_type_limit_below_conduction_band_eV": null, "growth_for_these_limits": "the one that needs the least gas", "are_only_lower_bounds": true}, "structure": {"cell": {"a": 6.641, "c": 12.839}, "sites": [["K", "6c", 0, 0, 0.2875], ["Pb", "3a", 0, 0, 0], ["O", "18f", 0.0293, 0.4472, 0.762], ["H", "18f", 0.0018, 0.449, 0.1953]], "relaxed_in": "r²SCAN", "starting_structure": "a calculated one from the Materials Project"}, "ground_state": {"method": "r²SCAN", "program": "our DFT code", "energy_above_hull_meV_per_atom": 0, "magnetic_order": "none"}, "notes_on_the_results": {"notes": ["Aligned by the mean electrostatic potential, HSE06's valence-band top lies 0.69 eV below r²SCAN's, and its conduction-band bottom 0.31 eV above r²SCAN's, whose gap is 2.79 eV with the supercell's settings. These values leave out spin–orbit coupling, which hardly changes the ground state's gap. HSE06 can make a gap this wide too narrow, and both limits too hopeful. In our tests the limits were up to 0.7 eV too hopeful in main-group oxides and nitrides, and the gaps fell shortest in salts, while those of titanates and a tantalate were about right. The chemical potentials are bounded by the crystal's competing phases, calculated in our DFT code with r²SCAN at 0 K, and by H₂ and O₂ at 1000 K and 1 bar, with free energies from CODATA and the NIST-JANAF tables. Any lower form of its own formula is ignored.", "p-type limit: not settled, since the atoms didn't settle around interstitial H (+), which might pin first. The structures that did settle put it at 1.72 eV or more, counted from the valence-band top into the gap. With the Fermi level at that value, Pb on K (+) costs nothing. This is with chemical potentials, counted from the elements at 0 K, of −2.14 eV for K, −1.62 eV for Pb, −0.88 eV for O and −1.31 eV for H, in equilibrium with solid KOH·H₂O from the Materials Project, solid PbO from the Materials Project and solid KOH from the Materials Project. By these energies the crystal can't form from H₂ and O₂ at 1000 K and 1 bar (−0.71 eV for H and −1.10 eV for O), so the growth that needs the least of those gases is taken, whether or not it is the best. For p-type doping it is usually the worst.", "In that growth, with the Fermi level at the valence-band top, the formation energies, in the order in which the donors would pin it, are −1.72 eV for Pb on K (+), −1.60 eV for the OH vacancy (+), −3.02 eV for the O vacancy (2+), −2.08 eV for Pb on K (2+, spin 1/2), −2.95 eV for Pb on K (3+), −0.89 eV for the O vacancy (+, spin 1/2), −3.48 eV for interstitial Pb (4+), −2.45 eV for interstitial Pb (3+, spin 1/2), −1.63 eV for interstitial Pb (2+), −0.62 eV for interstitial K (+), 1.81 eV for O on K (3+, spin 1) and 7.49 eV for O on Pb (2+). For O on K (+), a lower form of O on K (3+, spin 1), O on H (+), O on H (3+), K on O (+), K on O (3+), H on O (+), Pb on O (2+), Pb on O (4+), Pb on O (5+) and a lower form of Pb on K (3+) there is only a rough estimate from PBEsol, by which each would pin the Fermi level later. Pb on K (+) has 6 O at 2.35 to 3.09 Å and 10 H at 2.78 to 3.40 Å, where K had 12 H at 2.74 to 3.65 Å, 9 O at 2.80 to 3.06 Å and 1 Pb at 3.69 Å (of which 1 Pb is now 3.97 Å away, 3 O are now 3.28 Å away and 2 H are now 2.95 Å away), and lies 0.3 Å off the site.", "n-type limit: not settled, since the atoms didn't settle around the Pb vacancy (4−), which might pin first. The structures that did settle put it at −0.15 eV or more, counted from the conduction-band bottom into the gap. Only with the Fermi level at that value would the H vacancy (−) and the K vacancy (−) cost nothing. This is with chemical potentials, counted from the elements at 0 K, of −2.49 eV for K, −1.62 eV for Pb, −0.88 eV for O and −1.19 eV for H, in equilibrium with solid KOH·H₂O from the Materials Project and solid PbO from the Materials Project. By these energies the crystal can't form from H₂ and O₂ at 1000 K and 1 bar (−0.71 eV for H and −1.10 eV for O), so the growth that needs the least of those gases is taken, whether or not it is the best. For p-type doping it is usually the worst.", "In that growth, with the Fermi level at the conduction-band bottom, the formation energies, in the order in which the acceptors would pin it, are 0.15 eV for the H vacancy (−), 0.15 eV for the K vacancy (−), 0.66 eV for K on Pb (3−), 0.93 eV for H on Pb (3−), 0.84 eV for interstitial H (−), 3.00 eV for O on H (3−), 2.35 eV for H on Pb (2−, spin 1/2), 3.09 eV for K on O (2−, spin 1/2), 2.16 eV for O on K (−) and 3.14 eV for O on H (−). For interstitial O (2−), a lower form of O on H (−), O on Pb (2−), O on Pb (4−), O on Pb (6−) and K on O (−) there is only a rough estimate from PBEsol, by which each would pin the Fermi level later. Around the H vacancy (−), its nearest O (at first 0.98 Å away) moves about 0.25 Å outwards.", "Pb on O (6+) is left out, since it doesn't hold that charge here, and takes electrons from the valence band or from distant atoms. O on K (3−), O on K (2−), O on H (2−), K on O (3−), Pb on O (2−) and Pb on O (−) are left out, since each doesn't hold that charge here, and gives electrons to the conduction band or to distant atoms. O on Pb (4+), O on Pb (3+), O on Pb (+) and K on Pb (2−) are left out, since each gave no energy, so a limit may in truth lie deeper in the gap. Whether a defect holds a charge was tested only in PBEsol or r²SCAN, so a state that is left out might be held with the Fermi level between r²SCAN's band edge and HSE06's. One of the runs for each of O on Pb (2+) and O on K (3−) gave no usable energy, so a cheaper form may have been missed. A hole or an electron in a wide orbital that is made of a band's own states is taken to move with that band's edge from r²SCAN to HSE06. The formation energies above include that change, which is 0.69 eV for O on K (3+, spin 1) and 1.39 eV for O on Pb (2+)."]}, "run_times": {"this_property": ["Our DFT code, r²SCAN single point (15 atoms, 4×4×4 k-mesh): 5 s on 4 vCPUs (Intel Xeon).", "Our DFT code, HSE06 single point (15 atoms, 4×4×4 k-mesh): 23 s on 16 vCPUs (Intel Xeon).", "Our DFT code, r²SCAN single point with band energies (15 atoms, 5×5×5 k-mesh, bands at 4 k-points): 9 s on 4 vCPUs (Intel Xeon).", "Our DFT code, r²SCAN DFPT Γ-point phonons, permittivity and Born charges with their ground state (15 atoms, 80 k-points, further k-points of its own for the field's response): 22 s on 16 vCPUs (AMD EPYC).", "pydefect, finite-size charge corrections, 106 runs: 1 to 4 s each on 4 vCPUs (AMD EPYC), summing to 4.5 min.", "Our DFT code, r²SCAN DFPT permittivity and Born charges with their ground state (15 atoms, 80 k-points, further k-points of its own for the field's response): 10 s on 16 vCPUs (AMD EPYC).", "Our DFT code, RPA@r²SCAN dielectric matrix at one q-point with its ground state (15 atoms, 4 k-points, 682 empty bands, 150 eV screening cutoff): 8 s on 16 vCPUs (Intel Xeon).", "Our DFT code, DD-RSH-CAM single point (15 atoms, 4×4×4 k-mesh): 28 s on 16 vCPUs (Intel Xeon).", "Our DFT code, DD-RSH-CAM's screened stand-in single point with band energies (15 atoms, 4×4×4 k-mesh, bands at 1 k-point): 39 s on 16 vCPUs (Intel Xeon).", "Its runs, timed or not, include those on the perfect crystal, and any on an element, but not those behind its hull of competing phases."]}}